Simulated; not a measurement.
{"formula": "K2Au2ThTe4", "space_group": "C2/m", "property": "refractive index and optical absorption", "method": {"name": "r²SCAN+rVV10 by independent particles, moved to HSE06's gap, without excitons, local fields, phonons or spin–orbit coupling", "program": "dft", "known_error": "In our tests on 54 crystals with direct gaps over 1.2 eV, it missed the refractive index measured below the gap by 3% on average, while Abbe numbers were about a quarter too high, and absorption near the edge was often only half the measured."}, "notes": ["If p, d or f levels of Au and Te form a band edge, spin–orbit coupling mixes them, which can brighten a weak or forbidden transition, though not one that parity forbids, and can shrink the spread between polarisations.", "The remaining notes are on the crystal's structure and ground state.", "Without spin–orbit coupling, a narrow gap in r²SCAN+rVV10 of a compound of Sb, Te, Hg or Tl can be too wide as well as too narrow."], "caution": "Some of these results are doubtful; see the notes after them.", "structure": {"cell": {"a": 16.425, "b": 4.518, "c": 8.358, "beta": 110.09}, "sites": [["K", "4i", 0.1363, 0, 0.5879], ["Au", "4i", 0.343, 0, 0.9885], ["Th", "2a", 0, 0, 0], ["Te", "4i", 0.2024, 0, 0.2042], ["Te", "4i", 0.4914, 0, 0.2612]], "relaxed_in": "r²SCAN+rVV10", "starting_structure": "a calculated one from the Alexandria database"}, "values": {"refractive_index_at_long_wavelengths": 2.9, "electronic_permittivity": 8.39, "refractive_index_at_589_nm": 3.56, "refractive_index_at_589_nm_by_polarisation": {"at 15° from c": 3.19, "at 35° from a": 3.51, "along b": 3.94}, "birefringence_at_long_wavelengths": 0.299, "birefringence_at_589_nm": 0.751, "abbe_number": null, "onset_of_direct_absorption_at_1_per_μm_eV": 1.47, "onset_above_band_gap_eV": 0.6, "onset_of_direct_absorption_at_10_per_μm_eV": 2.12, "direct_absorption_at_589_nm_per_μm": 9.3, "efficiency_of_an_ideal_solar_cell_0.5_μm_thick_by_direct_absorption_percent": 16.9}, "ground_state": {"method": "r²SCAN+rVV10", "program": "dft", "energy_above_hull_meV_per_atom": 27, "magnetic_order": "none"}, "notes_on_the_results": {"notes": ["Every transition is moved up by 0.22 eV, which makes the least direct gap 0.88 eV, as in HSE06. That is also its band gap.", "The transition across r²SCAN+rVV10's least direct gap, at Γ, is weak: its Kane energy 2|p|²/m is 0.06 eV, as a mean over polarisations. The first transition at that point whose mean Kane energy is 1 eV or more lies 0.79 eV higher.", "Direct absorption that is under 1 per μm, but can still matter in a thick piece, begins at the least direct gap of 0.88 eV.", "Some polarisation reaches 1 per μm at 1.40 eV, and at 1.70 eV all of them do, a spread of 0.30 eV. The first polarisation lies nearly perpendicular to the ab plane and the last at 18° from a, 68° apart.", "Up to 8 eV, the mean ε₂, smoothed by 0.1 eV, has a peak of 10 at 3.4 eV.", "Light of 589 nm lies above the direct gap, so the index there is the real part of a complex one, which we haven't tested and which can change fast with the wavelength. The mean index rises by 0.1513 from 656 to 486 nm, for an Abbe number of 16.9, which doesn't count, since the crystal absorbs at or near those wavelengths.", "Sunlight (AM1.5G) offers 52.1 mA/cm² above the band gap of 0.88 eV, of which a film 500 nm thick on a mirror, with no reflection at its front, absorbs 31.8. With only the radiative loss of a perfect absorber with that gap, a film's efficiency would be 16.9%.", "Spin–orbit coupling, which is left out, narrows the least direct gap by 0.06 eV, and may move the onsets by as much.", "The onsets share the error of HSE06's gap. In our tests on 27 semiconductors to which it gave under 1 eV, HSE06 missed the measured gap by 0.2 eV on average.", "The remaining notes are on the crystal's structure and ground state.", "The crystal's relaxation moved far from the starting structure."]}, "run_times": {"this_property": ["HSE06 single point with band energies (9 atoms, 72 k-points, bands at 2 k-points): 58 s on 16 vCPUs (Intel Xeon).", "r²SCAN+rVV10 single point with independent-particle optics (9 atoms, 135 k-points, 129 bands, k·p interpolation between the k-points): 2.0 min on 4 vCPUs (Intel Xeon).", "r²SCAN+rVV10 single point with independent-particle optics (9 atoms, 135 k-points, 1 k-point for the optics, 28 empty bands): 58 s on 4 vCPUs (Intel Xeon).", "Together these used 27 vCPU-minutes."]}}